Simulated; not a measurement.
{"series": "added O (4 for each (1×1) cell), on bare (110) faces of the class: compound semiconductor", "what_changes": "the material, and with it the slab's cell and thickness", "about": "These values are gathered from the members' own records, and the series may have further members that aren't given here. A pair of members is compared in the methods that have both. The methods disagree on it if two put it in opposite orders, each by more than any stated margin, and it's otherwise too close to tell if one is within that margin. Signs are counted likewise. A percentage is null where the mean size is within the margin. Agreement between methods doesn't show that they're right.", "quantities": [{"quantity": "the mean energy of 1/2 O₂(g) → O(surface), in eV", "methods_and_checks": ["r²SCAN+rVV10, on the lowest structures that a search on learned potentials and DFT's relaxations found. A mean or a change counts from the starting surface. RPBE, rev-vdW-DF2 and HSE06 are single points on the r²SCAN+rVV10 structures and lattice, and of those only rev-vdW-DF2 has dispersion. The cell keeps the untreated lattice, so a modified layer can be strained. Energies have no zero-point, thermal or spin–orbit terms, and none is a barrier. Against measurements, r²SCAN+rVV10 overbound atoms on metals by a mean 12% of their bonds (28% for halogens), where RPBE erred by 5%, and its shifts of levels were off by 38%. Both missed our marks. No binding energy was checked on a semiconductor."], "members": [{"member": "bare GaAs(110), at 17.7 per nm²", "note": "Back bonds broken in the cell: 32. Added atoms that lie beneath a neighbour: 18. Atoms other than H, N, O, S and halogens that lie over 1.2 Å from the starting places that they best match: 8 As (up to 3.4 Å; 3 lifted by over 1.5 Å, and at most 2.6) and 6 Ga (up to 2.9 Å; 2 lifted by over 1.5 Å, and at most 1.7). With so many moved, another matching of the atoms could give far fewer broken and new bonds. New bonds among the surface's own atoms: 6 As–As.", "r²SCAN+rVV10": -2.49, "RPBE": -1.98, "rev-vdW-DF2": -2.38, "HSE06": -2.26}, {"member": "bare InP(110), at 16.3 per nm²", "note": "Back bonds broken in the cell: 22. Added atoms that lie beneath a neighbour: 10. Atoms other than H, N, O, S and halogens that lie over 1.2 Å from the starting places that they best match: 4 In (up to 3.7 Å; 2 lifted by over 1.5 Å, and at most 2.1) and 4 P (up to 3.4 Å; 2 lifted by over 1.5 Å, and at most 1.9). With so many moved, another matching of the atoms could give far fewer broken and new bonds. New bonds among the surface's own atoms: 2 In–P.", "r²SCAN+rVV10": -3.14, "RPBE": -2.55, "rev-vdW-DF2": -2.93, "HSE06": -2.94}], "agreement": {"margin": 0.03, "all methods": {"on_each_member's_sign": {"agree": 2, "disagree": 0}, "on_each_pair's_order": {"agree": 1, "disagree": 0}}, "RPBE against r²SCAN+rVV10": {"on_each_member's_sign": {"agree": 2, "disagree": 0}, "on_each_pair's_order": {"agree": 1, "disagree": 0}, "mean_difference": 0.55, "mean_absolute_difference_as_percent_of_the_mean_size": 19.5, "mean_absolute_difference_in_changes_between_members_as_percent_of_their_mean_size": 12.3}, "rev-vdW-DF2 against r²SCAN+rVV10": {"on_each_member's_sign": {"agree": 2, "disagree": 0}, "on_each_pair's_order": {"agree": 1, "disagree": 0}, "mean_difference": 0.16, "mean_absolute_difference_as_percent_of_the_mean_size": 5.7, "mean_absolute_difference_in_changes_between_members_as_percent_of_their_mean_size": 15.4}, "HSE06 against r²SCAN+rVV10": {"on_each_member's_sign": {"agree": 2, "disagree": 0}, "on_each_pair's_order": {"agree": 1, "disagree": 0}, "mean_difference": 0.215, "mean_absolute_difference_as_percent_of_the_mean_size": 7.6, "mean_absolute_difference_in_changes_between_members_as_percent_of_their_mean_size": 4.6}}}, {"quantity": "the rise of the vacuum level over the slab's inside, in eV", "methods_and_checks": ["r²SCAN+rVV10, on the lowest structures that a search on learned potentials and DFT's relaxations found. A mean or a change counts from the starting surface. RPBE, rev-vdW-DF2 and HSE06 are single points on the r²SCAN+rVV10 structures and lattice, and of those only rev-vdW-DF2 has dispersion. The cell keeps the untreated lattice, so a modified layer can be strained. Energies have no zero-point, thermal or spin–orbit terms, and none is a barrier. Against measurements, r²SCAN+rVV10 overbound atoms on metals by a mean 12% of their bonds (28% for halogens), where RPBE erred by 5%, and its shifts of levels were off by 38%. Both missed our marks. No binding energy was checked on a semiconductor. A rebuilt layer's shift of levels depends on the structure that its search ended in, which all the methods share. In 76 such layers a second search moved it by a mean 22% (0.24 eV) in r²SCAN+rVV10, and by up to 2 eV, with a change of sign. It moved 78 plain overlayers' shifts by a mean 4%, and seven of those by 0.05 to 0.5 eV."], "members": [{"member": "bare GaAs(110), at 17.7 per nm²", "r²SCAN+rVV10": 0.24, "RPBE": 0.24, "rev-vdW-DF2": 0.21, "HSE06": 0.28}, {"member": "bare InP(110), at 16.3 per nm²", "r²SCAN+rVV10": 1.2, "RPBE": 1.2, "rev-vdW-DF2": 1.3, "HSE06": 1.28}], "agreement": {"margin": 0.03, "all methods": {"on_each_member's_sign": {"agree": 2, "disagree": 0}, "on_each_pair's_order": {"agree": 1, "disagree": 0}}, "RPBE against r²SCAN+rVV10": {"on_each_member's_sign": {"agree": 2, "disagree": 0}, "on_each_pair's_order": {"agree": 1, "disagree": 0}, "mean_difference": 0.0, "mean_absolute_difference_as_percent_of_the_mean_size": 0.0, "mean_absolute_difference_in_changes_between_members_as_percent_of_their_mean_size": 0.0}, "rev-vdW-DF2 against r²SCAN+rVV10": {"on_each_member's_sign": {"agree": 2, "disagree": 0}, "on_each_pair's_order": {"agree": 1, "disagree": 0}, "mean_difference": 0.035, "mean_absolute_difference_as_percent_of_the_mean_size": 9.0, "mean_absolute_difference_in_changes_between_members_as_percent_of_their_mean_size": 13.5}, "HSE06 against r²SCAN+rVV10": {"on_each_member's_sign": {"agree": 2, "disagree": 0}, "on_each_pair's_order": {"agree": 1, "disagree": 0}, "mean_difference": 0.06, "mean_absolute_difference_as_percent_of_the_mean_size": 8.3, "mean_absolute_difference_in_changes_between_members_as_percent_of_their_mean_size": 4.2}}}]}